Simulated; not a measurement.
{"formula": "Ba2AgGa3", "space_group": "Fmmm", "property": "Bader charges", "method": {"name": "r²SCAN, with Bader's analysis of the density", "program": "our DFT code", "known_error": "In our tests on over 100 crystals, our DFT code's and VASP's mean charges of an element differed by 0.01 e in the median, and by about 0.3 e at most, in perchlorates, where our DFT code's match a calculation with all the electrons."}, "notes": ["A Bader charge is not an oxidation state: in a salt it's usually smaller, and in an alloy it also counts how the atoms share the space.", "Our own script averages the atoms' charges, and gives any maximum of the density on a bond between two like atoms of a non-metal or metalloid to those atoms.", "Electrons between the atoms, as in an electride, count as an atom's unless the density has a maximum there."], "structure": {"cell": {"a": 9.092, "b": 9.795, "c": 15.768}, "sites": [["Ba", "8f", 0.25, 0.25, 0.25], ["Ba", "8h", 0, 0.2317, 0], ["Ag", "8i", 0, 0, 0.1686], ["Ga", "8i", 0, 0, 0.3399], ["Ga", "16n", 0.2357, 0, 0.4198]], "relaxed_in": "r²SCAN", "starting_structure": "a calculated one from the Alexandria database"}, "values": {"mean_charges_e": {"Ba": 1.24, "Ag": -0.69, "Ga": -0.6}, "mean_basin_volumes_Å3": {"Ba": 29.7, "Ag": 30.1, "Ga": 28.7}}, "ground_state": {"method": "r²SCAN", "program": "our DFT code", "energy_above_hull_meV_per_atom": 47, "magnetic_order": "none"}, "run_times": {"this_property": ["Our DFT code, r²SCAN single point with Bader charges (12 atoms, 256 k-points): 19 s on 16 vCPUs (AMD EPYC)."]}}